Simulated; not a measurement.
{"material": "amorphous Ta₄₃Zr₂₇Bi₂₄Ga₆ oxide", "family": "optical oxide films and glasses", "design": {"base": "Ta", "second": "Bi", "second_percent": 24, "third": "Zr", "third_percent": 27, "fourth": "Ga", "fourth_percent": 6}, "nominal_atomic_percent": {"Bi": 7.83, "Ga": 1.96, "O": 67.37, "Ta": 14.03, "Zr": 8.81}, "method": "One cell of this glass, which learned potentials quenched from the melt and DFT then relaxed. One cell's values scatter about the glass's. Springs kept the hot anions from pairing. So fast a quench leaves more disorder than a real glass has, and the composition may really crystallise or unmix. VASP then calculated the cells in r²SCAN+rVV10 at one k-point, without spin. A cell counts as relaxed if no force is over 0.15 eV/Å. A learned potential proposes how the ions follow a strain or a field, and directions in which it slides are pinned. That can leave one cell's modulus a fifth too high. The moduli are Voigt's averages, an upper bound. Neighbours are counted within 1.32 times the cation's usual distance to its three nearest anions, and their means are over the cations. The mean bond length averages each kind of bond's median. The formation energy is from the elements' crystals and molecules, whose runs had their own cutoff and k-meshes, with no correction. The electrons' responses are plain r²SCAN's. The spectrum is of independent electrons on a finer mesh, with the empty bands raised by HSE06's shift. Tauc's line is fitted where α is 30,000 to 200,000 per cm, and no gap is given where it ends well below the cells' lowest transitions. The index is at 633 nm, from ε∞ in a finite field, with that spectrum's dispersion.", "check_against_measurements": {"summary": "Against measurements on dense films and bulk glasses of oxides and oxynitrides, this method's mean error, and its root-mean-square error in a change, were: density 1% low and 5% (45 cases); Young's modulus 18% low and 21% (29 cases); index 1% high and 3% (34 cases); dielectric constant κ 3% low and 37% (76 cases); Tauc gap 13% low and 23% (31 cases, and 1 with no value). Over amorphous materials of all sorts, they were 1% high and 2% for 50 bond lengths, and 1% high and 13% for 53 coordination numbers. No formation energy or thermal conductivity was compared.", "properties": {"density": {"bar": "met", "least_change_taken_as_resolved": "12%"}, "Young's modulus": {"bar": "missed, with an error in a change of 21% (23% among films), against a bar of 11% and 64% for predicting no change", "least_change_taken_as_resolved": "26%"}, "refractive index": {"bar": "missed, with an error in a change of 4.1% among films, against a bar of 3.5% and 19% for predicting no change", "least_change_taken_as_resolved": "7%"}, "dielectric constant κ": {"bar": "missed, with an error in a change of 37% (45% among films), against a bar of 15% and 90% for predicting no change", "least_change_taken_as_resolved": "57%"}, "Tauc gap": {"bar": "missed, with an error in a change of 23%, against a bar of 9% and 39% for predicting no change", "least_change_taken_as_resolved": "26%"}, "mean bond length": {"bar": "missed, with an error in a change of 2.7% among films, against a bar of 2% and 22% for predicting no change", "least_change_taken_as_resolved": "4%"}, "mean coordination number": {"bar": "missed, with an error in a change of 13% (15% among films), against a bar of 10% and 69% for predicting no change", "least_change_taken_as_resolved": "17%"}}}, "atoms_in_the_cell": {"Bi": 8, "Ga": 2, "O": 66, "Ta": 14, "Zr": 8}, "density_g_per_cm3": 7.417, "youngs_modulus_gpa": 85.147, "mean_coordination": 5.688, "mean_bond_length_angstrom": 2.081, "formation_energy_ev_per_atom": -2.807, "bulk_modulus_gpa": 66.211, "shear_modulus_gpa": 33.114, "failures": [], "structure_from_the_learned_potential": {"cubic_cell_side_angstrom": 11.214, "positions_angstrom": {"Bi": [[7.487, 2.69, 3.119], [3.418, 1.05, 9.12], [7.464, 9.196, 1.924], [9.47, 9.1, 8.179], [4.804, 3.896, 5.074], [3.906, 8.328, 0.331], [1.429, 9.466, 6.026], [5.482, 9.568, 6.312]], "Ga": [[2.143, 4.597, 7.371], [9.531, 0.47, 10.858]], "O": [[4.695, 4.553, 1.403], [5.321, 1.55, 2.814], [5.431, 0.292, 8.205], [2.907, 3.112, 0.348], [4.98, 6.624, 10.74], [7.471, 7.231, 2.944], [7.371, 3.56, 8.34], [4.885, 0.81, 10.765], [4.891, 7.507, 2.06], [5.79, 8.33, 4.565], [0.342, 7.098, 2.037], [5.14, 11.108, 4.98], [7.947, 10.795, 0.079], [7.481, 9.9, 8.705], [0.7, 8.937, 8.106], [9.885, 5.786, 0.775], [0.396, 5.451, 9.742], [10.407, 10.674, 9.566], [8.083, 6.884, 8.807], [7.453, 1.506, 6.229], [0.911, 3.387, 7.952], [1.672, 8.158, 4.22], [7.736, 7.089, 6.064], [9.772, 5.219, 6.858], [9.549, 9.456, 2.436], [5.795, 5.723, 8.128], [6.839, 2.712, 1.0], [0.287, 4.59, 4.372], [2.725, 3.773, 5.832], [0.373, 2.755, 10.724], [9.107, 4.575, 9.743], [4.998, 2.884, 6.997], [3.714, 9.703, 3.041], [1.768, 0.486, 10.62], [9.892, 10.784, 6.819], [6.875, 4.752, 5.678], [2.466, 6.226, 0.405], [8.708, 0.84, 3.104], [9.29, 3.808, 2.601], [4.785, 6.13, 4.998], [7.573, 7.582, 0.473], [0.097, 10.306, 4.035], [2.604, 0.981, 4.588], [7.201, 5.107, 11.116], [3.148, 0.915, 1.756], [1.194, 0.43, 7.914], [10.789, 7.941, 5.665], [0.838, 4.361, 1.665], [6.574, 5.006, 3.192], [9.876, 2.251, 8.416], [3.533, 8.777, 5.928], [10.833, 0.263, 0.983], [3.073, 10.155, 9.023], [5.654, 9.444, 10.956], [2.905, 6.072, 3.131], [11.174, 1.906, 5.608], [3.198, 4.988, 8.782], [0.431, 1.715, 2.882], [1.329, 8.733, 10.845], [10.053, 7.782, 10.31], [2.766, 3.345, 3.057], [9.101, 2.251, 11.034], [1.318, 6.049, 6.619], [9.938, 6.428, 3.896], [5.437, 3.432, 10.147], [7.213, 1.458, 9.541]], "Ta": [[3.961, 0.292, 3.51], [10.947, 5.989, 5.681], [6.488, 10.816, 9.982], [10.802, 1.127, 7.242], [6.48, 1.933, 7.63], [10.401, 0.218, 2.829], [1.22, 10.086, 9.541], [8.671, 6.506, 10.537], [2.811, 4.856, 1.767], [4.85, 5.153, 9.552], [10.914, 3.732, 9.375], [6.7, 6.532, 4.617], [7.643, 3.223, 10.399], [10.532, 5.13, 2.499]], "Zr": [[1.487, 2.751, 4.506], [10.929, 8.272, 3.514], [6.235, 6.043, 1.501], [3.711, 7.794, 3.973], [4.715, 2.3, 0.937], [7.754, 5.41, 7.396], [0.543, 6.85, 11.206], [1.452, 1.807, 0.976]]}}, "structure_relaxed_by_dft": {"cubic_cell_side_angstrom": 11.113, "positions_angstrom": {"Bi": [[7.376, 2.64, 3.167], [3.366, 1.09, 8.922], [7.364, 9.19, 1.888], [9.377, 8.933, 8.067], [4.748, 3.859, 4.985], [3.822, 8.372, 0.426], [1.41, 9.404, 6.005], [5.453, 9.473, 6.321]], "Ga": [[2.21, 4.587, 7.351], [9.465, 0.476, 10.735]], "O": [[4.647, 4.572, 1.181], [5.311, 1.464, 2.74], [5.391, 0.233, 8.079], [2.864, 3.098, 0.319], [4.937, 6.728, 10.661], [7.451, 7.156, 2.907], [7.321, 3.453, 8.221], [4.799, 0.776, 10.606], [4.829, 7.445, 2.107], [5.758, 8.235, 4.537], [0.289, 6.99, 2.035], [5.085, 11.001, 4.942], [7.899, 10.694, 0.093], [7.343, 9.685, 8.652], [0.694, 8.795, 8.072], [9.782, 5.697, 0.729], [0.327, 5.508, 9.58], [10.329, 10.652, 9.39], [8.089, 6.879, 8.67], [7.395, 1.503, 6.036], [0.983, 3.335, 7.892], [1.624, 8.033, 4.196], [7.762, 7.014, 6.016], [9.789, 5.083, 6.913], [9.5, 9.391, 2.377], [5.813, 5.628, 8.166], [6.771, 2.718, 1.01], [0.31, 4.558, 4.347], [2.703, 3.747, 5.78], [0.33, 2.829, 10.615], [8.951, 4.557, 9.606], [4.936, 2.815, 6.935], [3.64, 9.581, 2.996], [1.738, 0.568, 10.434], [9.756, 10.684, 6.694], [6.874, 4.69, 5.623], [2.415, 6.212, 0.418], [8.589, 0.804, 3.058], [9.168, 3.786, 2.6], [4.757, 6.063, 5.051], [7.495, 7.523, 0.468], [0.109, 10.216, 4.033], [2.562, 0.939, 4.584], [6.992, 5.113, 10.872], [3.079, 0.887, 1.728], [1.226, 0.386, 7.749], [10.647, 7.879, 5.682], [0.848, 4.243, 1.698], [6.404, 4.951, 3.158], [9.771, 2.258, 8.305], [3.5, 8.661, 5.934], [10.772, 0.264, 0.953], [3.069, 10.042, 8.944], [5.651, 9.452, 0.01], [2.91, 5.954, 3.144], [11.04, 1.903, 5.531], [3.228, 4.96, 8.797], [0.421, 1.712, 2.848], [1.294, 8.738, 10.837], [9.924, 7.817, 10.239], [2.883, 3.278, 3.037], [9.014, 2.246, 10.931], [1.382, 6.037, 6.576], [9.825, 6.341, 3.922], [5.395, 3.294, 10.019], [7.183, 1.373, 9.418]], "Ta": [[3.912, 0.269, 3.468], [10.881, 5.929, 5.688], [6.416, 10.703, 9.902], [10.688, 1.095, 7.155], [6.443, 1.869, 7.484], [10.298, 0.198, 2.806], [1.211, 10.015, 9.453], [8.595, 6.46, 10.431], [2.784, 4.797, 1.718], [4.866, 5.127, 9.623], [10.795, 3.747, 9.213], [6.682, 6.471, 4.584], [7.536, 3.179, 10.292], [10.439, 5.082, 2.505]], "Zr": [[1.486, 2.717, 4.453], [10.796, 8.193, 3.527], [6.17, 6.053, 1.472], [3.67, 7.67, 4.002], [4.668, 2.258, 0.884], [7.726, 5.324, 7.359], [0.514, 6.846, 11.09], [1.389, 1.816, 0.942]]}}, "run_times": ["melt and quench on the learned potential PET-MAD-S 1.6 (with VASP's single points, to correct its pressure), 6 runs (98 to 102 atoms): 5,213 to 9,036 s each on 4 vCPUs (AMD EPYC, Intel Xeon).", "r²SCAN+rVV10 relaxation in VASP, 6 runs (98 to 102 atoms): 671 to 2,288 s each on 16 vCPUs (AMD EPYC, Intel Xeon).", "r²SCAN response to a field in VASP, 4 runs (101 atoms): 1,632 to 3,953 s each on 16 vCPUs (AMD EPYC, Intel Xeon).", "r²SCAN response to a field in VASP (again, by damped steps, as the Born charges had missed their sum rule), 3 runs (101 atoms): 2,264 to 7,024 s each on 16 vCPUs (AMD EPYC, Intel Xeon).", "r²SCAN+rVV10 force constants in VASP, 3 runs (101 atoms): 943 to 1,442 s each on 16 vCPUs (AMD EPYC).", "r²SCAN+rVV10 elastic constants in VASP, 6 runs (98 to 102 atoms): 1,461 to 3,032 s each on 16 vCPUs (AMD EPYC, Intel Xeon).", "HSE06 levels in VASP, 4 runs (101 atoms): 275 to 383 s each on 16 vCPUs (AMD EPYC, Intel Xeon).", "r²SCAN optical spectrum in VASP, 4 runs (101 atoms): 502 to 993 s each on 16 vCPUs (AMD EPYC, Intel Xeon).", "r²SCAN response to a field in VASP (again, by damped steps, as the Born charges had missed their sum rule), with no result: 7,386 s on 16 vCPUs (AMD EPYC)."]}